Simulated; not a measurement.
{"formula": "Co2NbGa", "space_group": "Fm-3m", "property": "shifts of the vibrations at Γ with pressure", "method": {"name": "harmonic modes at Γ, from force constants by displacements in r²SCAN, in cells with 2% less and more volume, with the shape and atoms relaxed, in the same magnetic order", "program": "The DFT code, with our own scripts for the modes and their slopes", "known_error": "In our only test on a metal, Sb, the slope was nearly twice the measured one, while in 14 insulators without moments, half of 62 measured slopes, all under 10 cm⁻¹ per GPa, were met within 0.4."}, "notes": ["A Grüneisen parameter is −d ln ν/d ln V, and a slope is that times the frequency over the bulk modulus, both at zero pressure and 0 K.", "In our tests on 20 non-magnetic metals in r²SCAN, 1.5 times the k-points along each axis changed the highest line's Grüneisen parameter by 3% or less in 18, and by 10 and 14% in the other two.", "In our tests, two codes' Grüneisen parameters differed by up to 0.15 for lines above 170 cm⁻¹, and mostly by up to 0.4 for those from 90 to 150, and none under 90 was compared.", "The k-points can move a metal's low modes far: in our tests a denser mesh raised one by half in one metal, and made a large imaginary one real in another.", "The remaining notes are on the crystal's structure and ground state.", "r²SCAN can give a metal moments that are too large, or that the real one lacks, and can choose the wrong order."], "caution": "Some of these results are doubtful; see the notes after them.", "structure": {"cell": {"a": 5.924}, "sites": [["Co", "8c", 0.25, 0.25, 0.25], ["Nb", "4a", 0, 0, 0], ["Ga", "4b", 0.5, 0.5, 0.5]], "relaxed_in": "r²SCAN", "starting_structure": "a measured one from the Crystallography Open Database"}, "values": {"highest_mode_slope_cm-1_per_GPa": 2.0, "highest_mode_gruneisen_parameter": 1.8, "least_gruneisen_parameter_of_modes_from_50_cm-1": 1.8, "modes": [{"frequency_cm-1": 210, "symmetry": "T1u", "allowed_in": "infrared", "gruneisen_parameter": 2.0, "slope_cm-1_per_GPa": 2.0, "kinetic_energy_and_motion": "Ga 67%, Nb 31%"}, {"frequency_cm-1": 219, "symmetry": "T1u", "allowed_in": "infrared", "gruneisen_parameter": 2.14, "slope_cm-1_per_GPa": 2.3, "kinetic_energy_and_motion": "Co 56%, Nb 36%"}, {"frequency_cm-1": 224, "symmetry": "T2g", "allowed_in": "Raman", "gruneisen_parameter": 1.8, "slope_cm-1_per_GPa": 2.0, "kinetic_energy_and_motion": "Co 100%"}], "bulk_modulus_GPa": 205}, "ground_state": {"method": "r²SCAN", "program": "dft", "energy_above_hull_meV_per_atom": 0, "magnetic_order": "ferromagnetic"}, "notes_on_the_results": {"notes": ["If it's really a metal, free electrons largely hide the infrared lines.", "A separate calculation of its harmonic spectrum, by frozen waves, found no imaginary mode at its own wavevectors."]}, "run_times": {"this_property": ["r²SCAN relaxation in a fixed cell, 3 runs (4 atoms, 16×16×16 k-mesh, spin-polarised, 1 step): 8 to 9 s each on 16 vCPUs (AMD EPYC), summing to 26 s.", "r²SCAN finite-difference Γ-point phonons with their ground state, 3 runs (4 atoms, 16×16×16 k-mesh, spin-polarised): 93 s to 1.9 min each on 16 vCPUs (AMD EPYC), summing to 5.0 min.", "Together these used 87 vCPU-minutes."]}}